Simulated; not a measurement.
{"formula": "C15H12F2N4O", "space_group": "P-1", "property": "orbital make-up of the electronic states", "method": {"name": "r²SCAN+rVV10, with Löwdin's projections of the states", "program": "our DFT code", "known_error": "In our tests on 61 crystals, our DFT code and VASP agreed within 0.05 eV on a centre and 1 point on a share nine times in ten, but another choice of orbitals often changes a share by 10 to 60% of itself, and typically moves a centre by 0.1 eV, or by 0.3 for an early metal's d and 0.7 for a metal's p."}, "notes": ["Our DFT code projects the states on free atoms' orbitals, made orthogonal by Löwdin's method, and our own script averages over energy, so counts and shares are approximate.", "A shell's centre is the mean energy of the middle 80% of its filled states, over all its element's atoms, and its marks are the means around their 10% and 90% points. Its count includes its share of the bonds, so a formally empty shell has one too.", "Energies are from the valence-band top, and states are counted down to −12 eV. A shell may have gaps between its marks, so its centre is a mean and needn't be a level. Weight in a distant band can pull a mark far out, and the centre too.", "The shares of the highest filled and the lowest empty state are means over any states that are degenerate with them. Those within 0.3 eV can differ, since a flatter band nearby can outweigh that state.", "The rest of the states lies in shells that aren't named, such as most elements' outer s, or in no orbital, as between the atoms.", "The remaining notes are on the crystal's structure and ground state.", "In a crystal of molecules, the gap in r²SCAN+rVV10 was typically 35 to 45% narrower than by G₀W₀ in our tests."], "caution": "Some of these results are doubtful; see the notes after them.", "structure": {"cell": {"a": 5.966, "b": 7.512, "c": 14.754, "alpha": 90.32, "beta": 79.39, "gamma": 88.13}, "sites": [["C", "2i", 0.0007, 0.4158, 0.3408], ["C", "2i", 0.053, 0.4289, 0.7974], ["C", "2i", 0.0843, 0.4706, 0.2506], ["C", "2i", 0.152, 0.3108, 0.3875], ["C", "2i", 0.2031, 0.0725, 0.5862], ["C", "2i", 0.2227, 0.5347, 0.617], ["C", "2i", 0.2395, 0.0955, 0.1007], ["C", "2i", 0.2746, 0.3781, 0.7561], ["C", "2i", 0.2896, 0.9803, 0.2536], ["C", "2i", 0.3236, 0.1951, 0.0249], ["C", "2i", 0.3514, 0.4313, 0.6663], ["C", "2i", 0.3329, 0.7522, 0.9204], ["C", "2i", 0.3747, 0.0714, 0.1682], ["C", "2i", 0.4095, 0.8544, 0.8433], ["C", "2i", 0.466, 0.7266, 0.9876], ["H", "2i", -0.0119, 0.3872, 0.8671], ["H", "2i", 0.1264, 0.8273, 0.3969], ["H", "2i", 0.0745, 0.0358, 0.1076], ["H", "2i", 0.168, 0.6923, 0.9284], ["H", "2i", 0.258, 0.4327, 0.2185], ["H", "2i", 0.2904, 0.5733, 0.547], ["H", "2i", 0.3264, 0.2863, 0.3501], ["H", "2i", 0.3058, 0.8744, 0.7906], ["H", "2i", 0.3831, 0.2973, 0.792], ["H", "2i", 0.4043, 0.1132, 0.4602], ["H", "2i", 0.4138, 0.9362, 0.2954], ["H", "2i", 0.4092, 0.6498, 0.049], ["O", "2i", 0.3491, 0.979, 0.6147], ["N", "2i", 0.0109, 0.8921, 0.3649], ["N", "2i", 0.0736, 0.9704, 0.2823], ["N", "2i", 0.0878, 0.2473, 0.4684], ["N", "2i", 0.2497, 0.1493, 0.5015], ["F", "2i", 0.1955, 0.2172, 0.9586], ["F", "2i", 0.4355, 0.6242, 0.3761]], "relaxed_in": "r²SCAN+rVV10", "starting_structure": "a measured one from the Crystallography Open Database"}, "values": {"filled_shells": {"C 2p": {"electrons_per_atom": 2.7, "centre_eV": -5.19, "lower_mark_eV": -9.6, "upper_mark_eV": -1.2}, "H 1s": {"electrons_per_atom": 0.7, "centre_eV": -6.46, "lower_mark_eV": -10.4, "upper_mark_eV": -3.2}, "O 2p": {"electrons_per_atom": 4.7, "centre_eV": -3.5, "lower_mark_eV": -6.9, "upper_mark_eV": -1.2}, "N 2p": {"electrons_per_atom": 3.4, "centre_eV": -5.31, "lower_mark_eV": -10.4, "upper_mark_eV": -0.8}, "F 2p": {"electrons_per_atom": 5.3, "centre_eV": -6.3, "lower_mark_eV": -9.6, "upper_mark_eV": -3.5}}, "shares_within_0.3_eV_of_the_valence_band_top_percent": {"C 2p": 51, "N 2p": 47, "O 2p": 1, "the rest": 1}, "shares_within_0.3_eV_of_the_conduction_band_bottom_percent": {"C 2p": 71, "N 2p": 21, "O 2p": 4, "H 1s": 1, "the rest": 4}, "shares_of_the_highest_filled_state_percent": {"N 2p": 50, "C 2p": 48, "the rest": 1}, "shares_of_the_lowest_empty_state_percent": {"C 2p": 73, "N 2p": 19, "O 2p": 3, "H 1s": 1, "the rest": 4}}, "ground_state": {"method": "r²SCAN+rVV10", "program": "our DFT code", "energy_above_hull_meV_per_atom": 326, "magnetic_order": "none"}, "notes_on_the_results": {"notes": ["What a shell has below the lowest energy that is counted, as in the 2s bands of N, O and F, is left out, so its count can be short. That limit may run through a band here, so the marks and centres of H 1s and N 2p may depend on it.", "The remaining notes are on the crystal's structure and ground state.", "Its volume ends 8% smaller than in the measured structure from which it began. The calculation leaves out thermal and zero-point expansion."]}, "run_times": {"this_property": ["Our DFT code, r²SCAN+rVV10 single point with density of states (68 atoms, 60 k-points, 320-point k-mesh for the density of states): 2.8 min on 16 vCPUs (AMD EPYC)."]}}